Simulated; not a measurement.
{"formula": "RbTlZnBr4", "space_group": "P2_1/m", "property": "refractive index and optical absorption", "method": {"name": "r²SCAN with spin–orbit coupling, by independent particles, with the shift that would give HSE06's gap without the coupling, and without excitons, local fields or phonons", "program": "dft", "known_error": "In our tests it missed 15 measured gaps of compounds of Tl, Pb or Bi by 0.4 eV on average, mostly too low, and eight refractive indices were 4% too high."}, "notes": ["Each transition is smeared by 0.1 eV, which limits how well an onset is placed.", "In our tests on five halides of Tl or Pb, HSE06's gap with the coupling was 0.4 to 1.0 eV narrower than the measured one.", "The remaining notes are on the crystal's structure and ground state.", "Without spin–orbit coupling, the gap in r²SCAN+rVV10 of a halide of Tl or Pb is typically about 10% too narrow.", "With spin–orbit coupling a gap in r²SCAN+rVV10 is usually too narrow, so it needn't be nearer the real one than the gap without."], "values": {"refractive_index_at_long_wavelengths": 1.9, "electronic_permittivity": 3.6, "refractive_index_at_589_nm": 1.95, "refractive_index_at_589_nm_by_polarisation": {"along b": 1.93, "nearly perpendicular to the bc plane": 1.94, "at 8° from c": 1.99}, "birefringence_at_long_wavelengths": 0.047, "birefringence_at_589_nm": 0.054, "abbe_number": 23, "onset_of_direct_absorption_at_1_per_μm_eV": 4.54, "onset_above_band_gap_eV": 0.1, "onset_of_direct_absorption_at_10_per_μm_eV": 4.71, "direct_absorption_at_589_nm_per_μm": 0, "efficiency_of_an_ideal_solar_cell_0.5_μm_thick_by_direct_absorption_percent": 0.0}, "structure": {"cell": {"a": 7.051, "b": 7.323, "c": 9.43, "beta": 109.57}, "sites": [["Rb", "2e", 0.1969, 0.25, 0.0352], ["Tl", "2e", 0.2932, 0.25, 0.5844], ["Zn", "2e", 0.8008, 0.25, 0.2243], ["Br", "2e", 0.575, 0.25, 0.3636], ["Br", "2e", 0.6427, 0.25, 0.9531], ["Br", "4f", -0.0268, 0.0064, 0.7086]], "relaxed_in": "r²SCAN+rVV10", "starting_structure": "a calculated one from the Alexandria database"}, "ground_state": {"method": "r²SCAN+rVV10", "program": "dft", "energy_above_hull_meV_per_atom": 7, "magnetic_order": "none"}, "notes_on_the_results": {"notes": ["Every transition is moved up by 0.60 eV, which without the coupling would make the least direct gap 4.85 eV, as in HSE06. The coupling narrows r²SCAN's least direct gap by 0.31 eV, to 3.94 eV, which the shift makes 4.54 eV. It narrows r²SCAN's band gap by 0.31 eV, and the same change turns the 4.75 eV in HSE06 into 4.44 eV.", "The polarisations' onsets lie close together: their spread, from where one reaches 1 per μm to where all do, is 0.05 eV.", "Up to 12 eV, the mean ε₂, smoothed by 0.1 eV, has peaks of 4.3 at 6.4 eV and 4.5 at 9.1 eV.", "Without the coupling, by the same functional and shift, absorption would reach 1 per μm at 4.85 eV, which is 0.10 eV above its band gap of 4.75 eV; the spread between polarisations would be 0.19 eV; the index at 589 nm would be 1.93; the Abbe number would be 24.9; a film's efficiency would be 0.0%."]}, "run_times": {"this_property": ["r²SCAN single point (14 atoms, 24 k-points): 17 s on 4 vCPUs (Intel Xeon).", "r²SCAN single point (14 atoms, 90 k-points): 12 s on 16 vCPUs (Intel Xeon).", "r²SCAN single point with band energies, 2 runs (14 atoms, 24 k-points): 11 s (bands at 76 k-points) and 16 s (bands at 56 k-points) on 16 vCPUs (Intel Xeon).", "r²SCAN single point with band energies (14 atoms, 24 k-points, bands at 27 k-points): 17 s on 4 vCPUs (Intel Xeon).", "HSE06 single point with band energies (14 atoms, 18 k-points, bands at 10 k-points): 43 s on 16 vCPUs (Intel Xeon).", "r²SCAN+SOC single point with band energies (14 atoms, 24 k-points, with a search for the band edges over many further k-points): 21 s on 16 vCPUs (Intel Xeon).", "r²SCAN+SOC single point with independent-particle optics (14 atoms, 80 k-points, 640-point k-mesh for the optics, 284 bands): 15 min on 16 vCPUs (Intel Xeon).", "r²SCAN single point with independent-particle optics (14 atoms, 80 k-points, 640-point k-mesh for the optics, 142 bands): 1.7 min on 16 vCPUs (Intel Xeon).", "r²SCAN single point with independent-particle optics (14 atoms, 36 k-points, 142 bands, k·p interpolation between the k-points): 2.2 min on 4 vCPUs (Intel Xeon).", "Together these used 5.1 vCPU-hours."]}}